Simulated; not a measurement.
{"material": "amorphous La₀.₈P₀.₂O₁.₇ on 4H-SiC", "family": "amorphous insulators on GaN and silicon carbide", "design": {"channel": "4H-SiC", "host": "La", "guest": "P", "share": 0.2, "nitrogen": 0}, "what": "one periodic stack of amorphous La₀.₈P₀.₂O₁.₇ and 4H-SiC(0001), with two interfaces", "formula": "La27C120H24O70P7Si120", "method": "Quenched from the melt with the learned potential PET-MAD, and partly relaxed in r²SCAN with the channel's inner planes held. The barriers use this stack's line-up, HSE06 edges for the channel, and dielectric-dependent PBE0 edges for the vibrating glass. The channel is two mirrored halves, whose backs are capped with hydrogen and face each other across a gap.", "check_against_measurements": {"summary": "Barriers for holes were compared with 18 photoemission values from three groups, mostly of simple oxides on GaN. A change of insulator within one group's values was 0.63 eV off, against 1.03 eV for predicting no change, but among the metal oxides alone it was hardly better than predicting no change. Barriers for electrons failed the same check (1.6 eV off, no better than no change), and oxynitrides, the interface's own dipole and the other properties are unchecked.", "properties": {"barrier for holes": {"bar": "missed, with an error in a change of 0.63 eV, where 0.5 was allowed and predicting no change gives 1.03", "least_change_taken_as_resolved": "0.65 eV"}}, "failed": {"barrier for electrons": "an error in a change of 1.63 eV, against a bar of 0.50 and 1.60 for predicting no change"}}, "known_limit": "Against 12 measured cases on GaN and SiC, ten of this method's conduction edges were within about 0.8 eV, as often high as low. MgO's was about 3 eV too low, and that of an oxide of Al and Ti 1.5 eV too high. So a change in the barrier for electrons between insulators was no better than predicting none.", "caveats": ["By our own rule, a cell is partly crystallised if its cations' strongest Bragg peak is over half a perfect crystal's. Glassy ones have 0.15 to 0.4 of it, and some lie between.", "The hybrid's gaps of these glasses can miss those of real films by about 2 eV either way. Silica's is 9.9 eV against a measured 8.9 (Afanas'ev and Stesmans, 2000), and MgO's barriers on GaN are 2.3 eV for holes and 0.1 for electrons, against a measured 1.2 and 2.8 (Supardan and colleagues, 2019)."], "quench_ps": 13.8, "partly_crystallised": false, "strongest_bragg_peak_of_the_cations": 0.378, "barriers_ev": {"electrons": 1.327, "holes": 1.41}, "r2scan_gap_at_one_k_point_ev": 0.958, "largest_force_left_ev_angstrom": 0.076, "structure_from_learned_potential": {"lattice_angstrom": [[9.228, 5.328, 0.0], [-9.228, 5.328, 0.0], [0.0, 0.0, 46.369]], "sites_fractional": [["Si", 0.9966, 0.497, 0.5923], ["Si", 0.1679, 0.8401, 0.5917], ["Si", 0.9963, 0.9989, 0.5923], ["Si", 0.1676, 0.3331, 0.5945], ["Si", 0.3291, 0.6676, 0.5934], ["Si", 0.3457, 0.1735, 0.5907], ["Si", 0.4994, 0.5031, 0.5906], ["Si", 0.6644, 0.8315, 0.5923], ["Si", 0.5007, 0.9997, 0.5915], ["Si", 0.6675, 0.335, 0.5858], ["Si", 0.8338, 0.6701, 0.5919], ["Si", 0.8346, 0.1637, 0.5912], ["C", 0.1634, 0.6678, 0.5789], ["C", 0.3371, 0.0025, 0.5774], ["C", 0.1696, 0.1671, 0.5796], ["C", 0.3306, 0.5008, 0.5786], ["C", 0.4976, 0.8326, 0.5785], ["C", 0.503, 0.3392, 0.5756], ["C", 0.6673, 0.6676, 0.5775], ["C", 0.8316, 0.9977, 0.5773], ["C", 0.667, 0.1658, 0.5777], ["C", 0.8356, 0.5036, 0.5773], ["C", 0.9994, 0.835, 0.5778], ["C", 0.0016, 0.333, 0.5785], ["Si", 0.1661, 0.6666, 0.5376], ["Si", 0.3338, 0.9999, 0.5368], ["Si", 0.1668, 0.1669, 0.5378], ["Si", 0.3322, 0.5001, 0.5375], ["Si", 0.4992, 0.8328, 0.5374], ["Si", 0.5002, 0.3344, 0.5356], ["Si", 0.667, 0.6672, 0.537], ["Si", 0.8331, 0.9992, 0.537], ["Si", 0.6665, 0.166, 0.5364], ["Si", 0.834, 0.5011, 0.5364], ["Si", 0.9996, 0.8336, 0.5371], ["Si", 0.0012, 0.3335, 0.5374], ["C", 0.1667, 0.5, 0.5232], ["C", 0.3333, 0.8333, 0.5232], ["C", 0.1667, 1.0, 0.5232], ["C", 0.3333, 0.3333, 0.5232], ["C", 0.5, 0.6667, 0.5232], ["C", 0.5, 0.1667, 0.5232], ["C", 0.6667, 0.5, 0.5232], ["C", 0.8333, 0.8333, 0.5232], ["C", 0.6667, 1.0, 0.5232], ["C", 0.8333, 0.3333, 0.5232], ["C", 0.0, 0.6667, 0.5232], ["C", 0.0, 0.1667, 0.5232], ["Si", 0.1667, 0.5, 0.4824], ["Si", 0.3333, 0.8333, 0.4824], ["Si", 0.1667, 1.0, 0.4824], ["Si", 0.3333, 0.3333, 0.4824], ["Si", 0.5, 0.6667, 0.4824], ["Si", 0.5, 0.1667, 0.4824], ["Si", 0.6667, 0.5, 0.4824], ["Si", 0.8333, 0.8333, 0.4824], ["Si", 0.6667, 1.0, 0.4824], ["Si", 0.8333, 0.3333, 0.4824], ["Si", 0.0, 0.6667, 0.4824], ["Si", 0.0, 0.1667, 0.4824], ["C", 0.1667, 0.6667, 0.4688], ["C", 0.3333, 0.0, 0.4688], ["C", 0.1667, 0.1667, 0.4688], ["C", 0.3333, 0.5, 0.4688], ["C", 0.5, 0.8333, 0.4688], ["C", 0.5, 0.3333, 0.4688], ["C", 0.6667, 0.6667, 0.4688], ["C", 0.8333, 0.0, 0.4688], ["C", 0.6667, 0.1667, 0.4688], ["C", 0.8333, 0.5, 0.4688], ["C", 0.0, 0.8333, 0.4688], ["C", 0.0, 0.3333, 0.4688], ["Si", 0.1667, 0.6667, 0.4281], ["Si", 0.3333, 0.0, 0.4281], ["Si", 0.1667, 0.1667, 0.4281], ["Si", 0.3333, 0.5, 0.4281], ["Si", 0.5, 0.8333, 0.4281], ["Si", 0.5, 0.3333, 0.4281], ["Si", 0.6667, 0.6667, 0.4281], ["Si", 0.8333, 0.0, 0.4281], ["Si", 0.6667, 0.1667, 0.4281], ["Si", 0.8333, 0.5, 0.4281], ["Si", 0.0, 0.8333, 0.4281], ["Si", 0.0, 0.3333, 0.4281], ["C", 1.0, 0.5, 0.4146], ["C", 0.1667, 0.8333, 0.4146], ["C", 0.0, 0.0, 0.4146], ["C", 0.1667, 0.3333, 0.4146], ["C", 0.3333, 0.6667, 0.4146], ["C", 0.3333, 0.1667, 0.4146], ["C", 0.5, 0.5, 0.4146], ["C", 0.6667, 0.8333, 0.4146], ["C", 0.5, 1.0, 0.4146], ["C", 0.6667, 0.3333, 0.4146], ["C", 0.8333, 0.6667, 0.4146], ["C", 0.8333, 0.1667, 0.4146], ["Si", 1.0, 0.5, 0.3738], ["Si", 0.1667, 0.8333, 0.3738], ["Si", 0.0, 0.0, 0.3738], ["Si", 0.1667, 0.3333, 0.3738], ["Si", 0.3333, 0.6667, 0.3738], ["Si", 0.3333, 0.1667, 0.3738], ["Si", 0.5, 0.5, 0.3738], ["Si", 0.6667, 0.8333, 0.3738], ["Si", 0.5, 1.0, 0.3738], ["Si", 0.6667, 0.3333, 0.3738], ["Si", 0.8333, 0.6667, 0.3738], ["Si", 0.8333, 0.1667, 0.3738], ["C", 0.1667, 0.6667, 0.3602], ["C", 0.3333, 0.0, 0.3602], ["C", 0.1667, 0.1667, 0.3602], ["C", 0.3333, 0.5, 0.3602], ["C", 0.5, 0.8333, 0.3602], ["C", 0.5, 0.3333, 0.3602], ["C", 0.6667, 0.6667, 0.3602], ["C", 0.8333, 0.0, 0.3602], ["C", 0.6667, 0.1667, 0.3602], ["C", 0.8333, 0.5, 0.3602], ["C", 0.0, 0.8333, 0.3602], ["C", 0.0, 0.3333, 0.3602], ["H", 0.1667, 0.6667, 0.3371], ["H", 0.3333, 0.0, 0.3371], ["H", 0.1667, 0.1667, 0.3371], ["H", 0.3333, 0.5, 0.3371], ["H", 0.5, 0.8333, 0.3371], ["H", 0.5, 0.3333, 0.3371], ["H", 0.6667, 0.6667, 0.3371], ["H", 0.8333, 0.0, 0.3371], ["H", 0.6667, 0.1667, 0.3371], ["H", 0.8333, 0.5, 0.3371], ["H", 0.0, 0.8333, 0.3371], ["H", 0.0, 0.3333, 0.3371], ["Si", 0.0008, 0.5017, 0.9991], ["Si", 0.1711, 0.8464, 0.0001], ["Si", 0.9975, 0.0003, 0.0076], ["Si", 0.1695, 0.3379, 0.9989], ["Si", 0.3318, 0.6699, 0.9982], ["Si", 0.3364, 0.17, 0.0054], ["Si", 0.5014, 0.5045, 0.9977], ["Si", 0.6627, 0.8322, 0.9976], ["Si", 0.5003, 0.0021, 0.0012], ["Si", 0.664, 0.3313, 0.9983], ["Si", 0.832, 0.6643, 0.9976], ["Si", 0.8384, 0.1759, 0.9998], ["C", 0.1665, 0.6736, 0.0125], ["C", 0.3357, 0.0037, 0.0158], ["C", 0.1661, 0.168, 0.0139], ["C", 0.3347, 0.5035, 0.0127], ["C", 0.4995, 0.8339, 0.0133], ["C", 0.5023, 0.3391, 0.0137], ["C", 0.6686, 0.6695, 0.0123], ["C", 0.8311, 0.002, 0.0127], ["C", 0.6684, 0.1691, 0.0138], ["C", 0.8315, 0.4989, 0.0126], ["C", 0.9981, 0.8334, 0.0134], ["C", 0.0045, 0.3379, 0.014], ["Si", 0.1669, 0.6677, 0.0535], ["Si", 0.334, 0.0001, 0.0556], ["Si", 0.1671, 0.1677, 0.0554], ["Si", 0.3338, 0.5014, 0.0535], ["Si", 0.4996, 0.8324, 0.0539], ["Si", 0.5011, 0.3348, 0.0544], ["Si", 0.6664, 0.6667, 0.0533], ["Si", 0.8318, 0.9999, 0.0547], ["Si", 0.6674, 0.1679, 0.0542], ["Si", 0.8324, 0.4992, 0.0535], ["Si", 0.9991, 0.8318, 0.0549], ["Si", 0.001, 0.335, 0.0541], ["C", 0.1667, 0.5, 0.0678], ["C", 0.3333, 0.8333, 0.0678], ["C", 0.1667, 1.0, 0.0678], ["C", 0.3333, 0.3333, 0.0678], ["C", 0.5, 0.6667, 0.0678], ["C", 0.5, 0.1667, 0.0678], ["C", 0.6667, 0.5, 0.0678], ["C", 0.8333, 0.8333, 0.0678], ["C", 0.6667, 1.0, 0.0678], ["C", 0.8333, 0.3333, 0.0678], ["C", 0.0, 0.6667, 0.0678], ["C", 0.0, 0.1667, 0.0678], ["Si", 0.1667, 0.5, 0.1086], ["Si", 0.3333, 0.8333, 0.1086], ["Si", 0.1667, 1.0, 0.1086], ["Si", 0.3333, 0.3333, 0.1086], ["Si", 0.5, 0.6667, 0.1086], ["Si", 0.5, 0.1667, 0.1086], ["Si", 0.6667, 0.5, 0.1086], ["Si", 0.8333, 0.8333, 0.1086], ["Si", 0.6667, 1.0, 0.1086], ["Si", 0.8333, 0.3333, 0.1086], ["Si", 0.0, 0.6667, 0.1086], ["Si", 0.0, 0.1667, 0.1086], ["C", 0.1667, 0.6667, 0.1222], ["C", 0.3333, 0.0, 0.1222], ["C", 0.1667, 0.1667, 0.1222], ["C", 0.3333, 0.5, 0.1222], ["C", 0.5, 0.8333, 0.1222], ["C", 0.5, 0.3333, 0.1222], ["C", 0.6667, 0.6667, 0.1222], ["C", 0.8333, 0.0, 0.1222], ["C", 0.6667, 0.1667, 0.1222], ["C", 0.8333, 0.5, 0.1222], ["C", 0.0, 0.8333, 0.1222], ["C", 0.0, 0.3333, 0.1222], ["Si", 0.1667, 0.6667, 0.1629], ["Si", 0.3333, 0.0, 0.1629], ["Si", 0.1667, 0.1667, 0.1629], ["Si", 0.3333, 0.5, 0.1629], ["Si", 0.5, 0.8333, 0.1629], ["Si", 0.5, 0.3333, 0.1629], ["Si", 0.6667, 0.6667, 0.1629], ["Si", 0.8333, 0.0, 0.1629], ["Si", 0.6667, 0.1667, 0.1629], ["Si", 0.8333, 0.5, 0.1629], ["Si", 0.0, 0.8333, 0.1629], ["Si", 0.0, 0.3333, 0.1629], ["C", 1.0, 0.5, 0.1764], ["C", 0.1667, 0.8333, 0.1764], ["C", 0.0, 0.0, 0.1764], ["C", 0.1667, 0.3333, 0.1764], ["C", 0.3333, 0.6667, 0.1764], ["C", 0.3333, 0.1667, 0.1764], ["C", 0.5, 0.5, 0.1764], ["C", 0.6667, 0.8333, 0.1764], ["C", 0.5, 1.0, 0.1764], ["C", 0.6667, 0.3333, 0.1764], ["C", 0.8333, 0.6667, 0.1764], ["C", 0.8333, 0.1667, 0.1764], ["Si", 1.0, 0.5, 0.2172], ["Si", 0.1667, 0.8333, 0.2172], ["Si", 0.0, 0.0, 0.2172], ["Si", 0.1667, 0.3333, 0.2172], ["Si", 0.3333, 0.6667, 0.2172], ["Si", 0.3333, 0.1667, 0.2172], ["Si", 0.5, 0.5, 0.2172], ["Si", 0.6667, 0.8333, 0.2172], ["Si", 0.5, 1.0, 0.2172], ["Si", 0.6667, 0.3333, 0.2172], ["Si", 0.8333, 0.6667, 0.2172], ["Si", 0.8333, 0.1667, 0.2172], ["C", 0.1667, 0.6667, 0.2308], ["C", 0.3333, 0.0, 0.2308], ["C", 0.1667, 0.1667, 0.2308], ["C", 0.3333, 0.5, 0.2308], ["C", 0.5, 0.8333, 0.2308], ["C", 0.5, 0.3333, 0.2308], ["C", 0.6667, 0.6667, 0.2308], ["C", 0.8333, 0.0, 0.2308], ["C", 0.6667, 0.1667, 0.2308], ["C", 0.8333, 0.5, 0.2308], ["C", 0.0, 0.8333, 0.2308], ["C", 0.0, 0.3333, 0.2308], ["H", 0.1667, 0.6667, 0.2539], ["H", 0.3333, 0.0, 0.2539], ["H", 0.1667, 0.1667, 0.2539], ["H", 0.3333, 0.5, 0.2539], ["H", 0.5, 0.8333, 0.2539], ["H", 0.5, 0.3333, 0.2539], ["H", 0.6667, 0.6667, 0.2539], ["H", 0.8333, 0.0, 0.2539], ["H", 0.6667, 0.1667, 0.2539], ["H", 0.8333, 0.5, 0.2539], ["H", 0.0, 0.8333, 0.2539], ["H", 0.0, 0.3333, 0.2539], ["O", 0.1679, 0.3306, 0.6304], ["O", 0.582, 0.5528, 0.6816], ["O", 0.4015, 0.6567, 0.7287], ["La", 0.7466, 0.4914, 0.9256], ["La", 0.6609, 0.4352, 0.6494], ["La", 0.0827, 0.6844, 0.6615], ["P", 0.9807, 0.6942, 0.7898], ["O", 0.041, 0.8772, 0.6803], ["O", 0.8885, 0.1073, 0.9107], ["O", 0.2744, 0.6897, 0.8984], ["O", 0.909, 0.583, 0.8137], ["O", 0.1332, 0.4915, 0.6838], ["O", 0.4769, 0.0524, 0.9084], ["O", 0.4563, 0.3323, 0.9092], ["O", 0.7996, 0.7996, 0.7173], ["O", 0.7279, 0.4686, 0.8632], ["La", 0.3405, 0.885, 0.7963], ["La", 0.0359, 0.3281, 0.9266], ["O", 0.8478, 0.1829, 0.9655], ["O", 0.4865, 0.0077, 0.967], ["O", 0.2011, 0.1346, 0.9026], ["La", 0.1616, 0.0421, 0.838], ["O", 0.8462, 0.6635, 0.9631], ["La", 0.4434, 0.893, 0.8702], ["O", 0.6485, 0.611, 0.8927], ["La", 0.7004, 0.5497, 0.7238], ["P", 0.5392, 0.0484, 0.6595], ["O", 0.317, 0.665, 0.6286], ["La", 0.8014, 0.8283, 0.6629], ["O", 0.1078, 0.6816, 0.7757], ["La", 0.6281, 0.2876, 0.8199], ["O", 0.3988, 0.0284, 0.6739], ["O", 0.5562, 0.5406, 0.8399], ["O", 0.8464, 0.5404, 0.6845], ["La", 0.6667, 0.7969, 0.8147], ["O", 0.9442, 0.1306, 0.7002], ["P", 0.4415, 0.5925, 0.7546], ["O", 0.608, 0.8443, 0.8995], ["O", 0.8323, 0.6646, 0.6274], ["La", 0.0266, 0.6149, 0.8625], ["O", 0.0706, 0.4268, 0.8425], ["O", 0.6566, 0.8379, 0.963], ["La", 0.126, 0.7003, 0.9331], ["O", 0.9865, 0.9921, 0.6276], ["P", 0.7363, 0.2854, 0.7541], ["La", 0.2929, 0.4723, 0.8317], ["La", 0.1208, 0.5351, 0.7336], ["O", 0.3267, 0.5498, 0.7784], ["O", 0.5857, 0.9562, 0.6774], ["La", 0.6648, 0.032, 0.9328], ["O", 0.6909, 0.1561, 0.7338], ["O", 0.6417, 0.3166, 0.9634], ["O", 0.5084, 0.0006, 0.6275], ["O", 0.3886, 0.1938, 0.6247], ["La", 0.4558, 0.6295, 0.9259], ["O", 0.856, 0.4226, 0.7395], ["O", 0.6593, 0.8206, 0.6268], ["O", 0.3255, 0.6706, 0.9632], ["O", 0.2916, 0.0029, 0.7504], ["P", 0.6813, 0.5838, 0.8615], ["O", 0.9382, 0.0252, 0.8497], ["P", 0.0841, 0.1882, 0.718], ["O", 0.497, 0.4955, 0.6256], ["La", 0.871, 0.8998, 0.8936], ["La", 0.9171, 0.1902, 0.821], ["O", 0.8206, 0.9897, 0.7891], ["O", 0.1749, 0.8631, 0.6263], ["O", 0.8028, 0.7312, 0.8504], ["O", 0.0551, 0.8539, 0.8], ["La", 0.429, 0.9323, 0.7214], ["O", 0.1712, 0.2364, 0.8078], ["O", 0.3344, 0.2804, 0.8593], ["O", 0.5959, 0.6987, 0.7661], ["La", 0.3737, 0.1219, 0.9402], ["La", 0.3578, 0.5306, 0.6615], ["O", 0.1735, 0.3224, 0.9647], ["O", 0.0031, 0.4967, 0.9645], ["O", 0.9396, 0.4717, 0.9071], ["O", 0.2709, 0.4033, 0.8975], ["O", 0.6514, 0.1132, 0.8376], ["P", 0.3164, 0.2879, 0.892], ["O", 0.1814, 0.889, 0.9662], ["O", 0.2281, 0.8559, 0.847], ["O", 0.6077, 0.311, 0.7613], ["La", 0.2005, 0.0831, 0.6548], ["O", 0.1157, 0.3165, 0.7374], ["O", 0.8302, 0.1538, 0.6256], ["La", 0.0512, 0.8525, 0.7293], ["O", 0.9735, 0.4835, 0.6275], ["O", 0.4485, 0.4563, 0.7453], ["La", 0.753, 0.9585, 0.7438], ["O", 0.7911, 0.2632, 0.7836], ["O", 0.3845, 0.1308, 0.8077], ["La", 0.3073, 0.2151, 0.7674], ["O", 0.8725, 0.6759, 0.7659], ["O", 0.0571, 0.0706, 0.7412], ["O", 0.1899, 0.7542, 0.7116], ["O", 0.4422, 0.7508, 0.8291], ["O", 0.216, 0.2213, 0.6996], ["O", 0.6557, 0.2096, 0.6623], ["La", 0.9277, 0.2944, 0.6624], ["O", 0.982, 0.7496, 0.9009], ["O", 0.5112, 0.908, 0.7658], ["O", 0.508, 0.5063, 0.9632]]}, "structure_after_r2scan": {"lattice_angstrom": [[9.228, 5.328, 0.0], [-9.228, 5.328, 0.0], [0.0, 0.0, 46.369]], "sites_fractional": [["Si", 0.9941, 0.4924, 0.5923], ["Si", 0.166, 0.837, 0.5922], ["Si", 0.9963, 0.9978, 0.5922], ["Si", 0.1661, 0.3311, 0.5933], ["Si", 0.3281, 0.6648, 0.5938], ["Si", 0.3418, 0.17, 0.5906], ["Si", 0.499, 0.5046, 0.5912], ["Si", 0.6653, 0.8312, 0.5924], ["Si", 0.4979, 0.9971, 0.5917], ["Si", 0.6661, 0.3323, 0.5816], ["Si", 0.8316, 0.6681, 0.592], ["Si", 0.8329, 0.1607, 0.5897], ["C", 0.1617, 0.665, 0.5793], ["C", 0.3351, 0.0002, 0.5775], ["C", 0.1685, 0.1656, 0.579], ["C", 0.3302, 0.4994, 0.5784], ["C", 0.4974, 0.8315, 0.5788], ["C", 0.5017, 0.3379, 0.5762], ["C", 0.6663, 0.6665, 0.5774], ["C", 0.8316, 0.9959, 0.5768], ["C", 0.6645, 0.1637, 0.5772], ["C", 0.8331, 0.5006, 0.5773], ["C", 0.9983, 0.8328, 0.578], ["C", 0.9999, 0.3309, 0.5779], ["Si", 0.166, 0.6661, 0.5379], ["Si", 0.3329, 0.9989, 0.537], ["Si", 0.1664, 0.166, 0.5377], ["Si", 0.3325, 0.5003, 0.5376], ["Si", 0.4988, 0.8323, 0.5377], ["Si", 0.4997, 0.3346, 0.5355], ["Si", 0.6668, 0.6674, 0.5371], ["Si", 0.8335, 0.9986, 0.5368], ["Si", 0.6659, 0.1649, 0.5358], ["Si", 0.8341, 0.5013, 0.5359], ["Si", 0.9993, 0.8335, 0.5374], ["Si", 0.0014, 0.3333, 0.5372], ["C", 0.1667, 0.5, 0.5232], ["C", 0.3333, 0.8333, 0.5232], ["C", 0.1667, 1.0, 0.5232], ["C", 0.3333, 0.3333, 0.5232], ["C", 0.5, 0.6667, 0.5232], ["C", 0.5, 0.1667, 0.5232], ["C", 0.6667, 0.5, 0.5232], ["C", 0.8333, 0.8333, 0.5232], ["C", 0.6667, 1.0, 0.5232], ["C", 0.8333, 0.3333, 0.5232], ["C", 0.0, 0.6667, 0.5232], ["C", 0.0, 0.1667, 0.5232], ["Si", 0.1667, 0.5, 0.4824], ["Si", 0.3333, 0.8333, 0.4824], ["Si", 0.1667, 1.0, 0.4824], ["Si", 0.3333, 0.3333, 0.4824], ["Si", 0.5, 0.6667, 0.4824], ["Si", 0.5, 0.1667, 0.4824], ["Si", 0.6667, 0.5, 0.4824], ["Si", 0.8333, 0.8333, 0.4824], ["Si", 0.6667, 1.0, 0.4824], ["Si", 0.8333, 0.3333, 0.4824], ["Si", 0.0, 0.6667, 0.4824], ["Si", 0.0, 0.1667, 0.4824], ["C", 0.1667, 0.6667, 0.4688], ["C", 0.3333, 0.0, 0.4688], ["C", 0.1667, 0.1667, 0.4688], ["C", 0.3333, 0.5, 0.4688], ["C", 0.5, 0.8333, 0.4688], ["C", 0.5, 0.3333, 0.4688], ["C", 0.6667, 0.6667, 0.4688], ["C", 0.8333, 0.0, 0.4688], ["C", 0.6667, 0.1667, 0.4688], ["C", 0.8333, 0.5, 0.4688], ["C", 0.0, 0.8333, 0.4688], ["C", 0.0, 0.3333, 0.4688], ["Si", 0.1667, 0.6667, 0.4281], ["Si", 0.3333, 0.0, 0.4281], ["Si", 0.1667, 0.1667, 0.4281], ["Si", 0.3333, 0.5, 0.4281], ["Si", 0.5, 0.8333, 0.4281], ["Si", 0.5, 0.3333, 0.4281], ["Si", 0.6667, 0.6667, 0.4281], ["Si", 0.8333, 0.0, 0.4281], ["Si", 0.6667, 0.1667, 0.4281], ["Si", 0.8333, 0.5, 0.4281], ["Si", 0.0, 0.8333, 0.4281], ["Si", 0.0, 0.3333, 0.4281], ["C", 1.0, 0.5, 0.4146], ["C", 0.1667, 0.8333, 0.4146], ["C", 0.0, 0.0, 0.4146], ["C", 0.1667, 0.3333, 0.4146], ["C", 0.3333, 0.6667, 0.4146], ["C", 0.3333, 0.1667, 0.4146], ["C", 0.5, 0.5, 0.4146], ["C", 0.6667, 0.8333, 0.4146], ["C", 0.5, 1.0, 0.4146], ["C", 0.6667, 0.3333, 0.4146], ["C", 0.8333, 0.6667, 0.4146], ["C", 0.8333, 0.1667, 0.4146], ["Si", 1.0, 0.5, 0.3738], ["Si", 0.1667, 0.8333, 0.3738], ["Si", 0.0, 0.0, 0.3738], ["Si", 0.1667, 0.3333, 0.3738], ["Si", 0.3333, 0.6667, 0.3738], ["Si", 0.3333, 0.1667, 0.3738], ["Si", 0.5, 0.5, 0.3738], ["Si", 0.6667, 0.8333, 0.3738], ["Si", 0.5, 1.0, 0.3738], ["Si", 0.6667, 0.3333, 0.3738], ["Si", 0.8333, 0.6667, 0.3738], ["Si", 0.8333, 0.1667, 0.3738], ["C", 0.1667, 0.6667, 0.3602], ["C", 0.3333, 0.0, 0.3602], ["C", 0.1667, 0.1667, 0.3602], ["C", 0.3333, 0.5, 0.3602], ["C", 0.5, 0.8333, 0.3602], ["C", 0.5, 0.3333, 0.3602], ["C", 0.6667, 0.6667, 0.3602], ["C", 0.8333, 0.0, 0.3602], ["C", 0.6667, 0.1667, 0.3602], ["C", 0.8333, 0.5, 0.3602], ["C", 0.0, 0.8333, 0.3602], ["C", 0.0, 0.3333, 0.3602], ["H", 0.1667, 0.6667, 0.3371], ["H", 0.3333, 0.0, 0.3371], ["H", 0.1667, 0.1667, 0.3371], ["H", 0.3333, 0.5, 0.3371], ["H", 0.5, 0.8333, 0.3371], ["H", 0.5, 0.3333, 0.3371], ["H", 0.6667, 0.6667, 0.3371], ["H", 0.8333, 0.0, 0.3371], ["H", 0.6667, 0.1667, 0.3371], ["H", 0.8333, 0.5, 0.3371], ["H", 0.0, 0.8333, 0.3371], ["H", 0.0, 0.3333, 0.3371], ["Si", 0.0003, 0.5017, 0.9977], ["Si", 0.169, 0.8401, 0.9991], ["Si", 0.9968, 0.9968, 0.0072], ["Si", 0.1703, 0.3369, 0.9983], ["Si", 0.3337, 0.6671, 0.9976], ["Si", 0.3356, 0.1683, 0.0095], ["Si", 0.5009, 0.502, 0.9981], ["Si", 0.6635, 0.8289, 0.998], ["Si", 0.5048, 0.9999, 0.0013], ["Si", 0.6649, 0.3278, 0.998], ["Si", 0.8302, 0.663, 0.9975], ["Si", 0.8384, 0.1731, 0.9987], ["C", 0.1674, 0.6707, 0.0119], ["C", 0.3358, 0.0013, 0.0147], ["C", 0.1656, 0.1661, 0.0138], ["C", 0.3345, 0.5011, 0.0127], ["C", 0.4999, 0.8312, 0.0134], ["C", 0.5018, 0.3354, 0.0134], ["C", 0.6676, 0.6665, 0.0128], ["C", 0.8319, 0.0004, 0.0126], ["C", 0.6701, 0.1674, 0.0138], ["C", 0.8313, 0.4975, 0.0121], ["C", 0.9987, 0.8312, 0.0132], ["C", 0.0043, 0.3368, 0.0128], ["Si", 0.1667, 0.6669, 0.0531], ["Si", 0.3341, 0.9993, 0.0555], ["Si", 0.166, 0.1672, 0.0559], ["Si", 0.3335, 0.5015, 0.0533], ["Si", 0.4999, 0.8318, 0.0537], ["Si", 0.5017, 0.3347, 0.0549], ["Si", 0.6661, 0.6664, 0.0533], ["Si", 0.8318, 0.9994, 0.0544], ["Si", 0.6685, 0.1677, 0.0539], ["Si", 0.8327, 0.4988, 0.0531], ["Si", 0.9987, 0.8313, 0.0546], ["Si", 0.0009, 0.3353, 0.0534], ["C", 0.1667, 0.5, 0.0678], ["C", 0.3333, 0.8333, 0.0678], ["C", 0.1667, 1.0, 0.0678], ["C", 0.3333, 0.3333, 0.0678], ["C", 0.5, 0.6667, 0.0678], ["C", 0.5, 0.1667, 0.0678], ["C", 0.6667, 0.5, 0.0678], ["C", 0.8333, 0.8333, 0.0678], ["C", 0.6667, 1.0, 0.0678], ["C", 0.8333, 0.3333, 0.0678], ["C", 0.0, 0.6667, 0.0678], ["C", 0.0, 0.1667, 0.0678], ["Si", 0.1667, 0.5, 0.1086], ["Si", 0.3333, 0.8333, 0.1086], ["Si", 0.1667, 1.0, 0.1086], ["Si", 0.3333, 0.3333, 0.1086], ["Si", 0.5, 0.6667, 0.1086], ["Si", 0.5, 0.1667, 0.1086], ["Si", 0.6667, 0.5, 0.1086], ["Si", 0.8333, 0.8333, 0.1086], ["Si", 0.6667, 1.0, 0.1086], ["Si", 0.8333, 0.3333, 0.1086], ["Si", 0.0, 0.6667, 0.1086], ["Si", 0.0, 0.1667, 0.1086], ["C", 0.1667, 0.6667, 0.1222], ["C", 0.3333, 0.0, 0.1222], ["C", 0.1667, 0.1667, 0.1222], ["C", 0.3333, 0.5, 0.1222], ["C", 0.5, 0.8333, 0.1222], ["C", 0.5, 0.3333, 0.1222], ["C", 0.6667, 0.6667, 0.1222], ["C", 0.8333, 0.0, 0.1222], ["C", 0.6667, 0.1667, 0.1222], ["C", 0.8333, 0.5, 0.1222], ["C", 0.0, 0.8333, 0.1222], ["C", 0.0, 0.3333, 0.1222], ["Si", 0.1667, 0.6667, 0.1629], ["Si", 0.3333, 0.0, 0.1629], ["Si", 0.1667, 0.1667, 0.1629], ["Si", 0.3333, 0.5, 0.1629], ["Si", 0.5, 0.8333, 0.1629], ["Si", 0.5, 0.3333, 0.1629], ["Si", 0.6667, 0.6667, 0.1629], ["Si", 0.8333, 0.0, 0.1629], ["Si", 0.6667, 0.1667, 0.1629], ["Si", 0.8333, 0.5, 0.1629], ["Si", 0.0, 0.8333, 0.1629], ["Si", 0.0, 0.3333, 0.1629], ["C", 1.0, 0.5, 0.1764], ["C", 0.1667, 0.8333, 0.1764], ["C", 0.0, 0.0, 0.1764], ["C", 0.1667, 0.3333, 0.1764], ["C", 0.3333, 0.6667, 0.1764], ["C", 0.3333, 0.1667, 0.1764], ["C", 0.5, 0.5, 0.1764], ["C", 0.6667, 0.8333, 0.1764], ["C", 0.5, 1.0, 0.1764], ["C", 0.6667, 0.3333, 0.1764], ["C", 0.8333, 0.6667, 0.1764], ["C", 0.8333, 0.1667, 0.1764], ["Si", 1.0, 0.5, 0.2172], ["Si", 0.1667, 0.8333, 0.2172], ["Si", 0.0, 0.0, 0.2172], ["Si", 0.1667, 0.3333, 0.2172], ["Si", 0.3333, 0.6667, 0.2172], ["Si", 0.3333, 0.1667, 0.2172], ["Si", 0.5, 0.5, 0.2172], ["Si", 0.6667, 0.8333, 0.2172], ["Si", 0.5, 1.0, 0.2172], ["Si", 0.6667, 0.3333, 0.2172], ["Si", 0.8333, 0.6667, 0.2172], ["Si", 0.8333, 0.1667, 0.2172], ["C", 0.1667, 0.6667, 0.2308], ["C", 0.3333, 0.0, 0.2308], ["C", 0.1667, 0.1667, 0.2308], ["C", 0.3333, 0.5, 0.2308], ["C", 0.5, 0.8333, 0.2308], ["C", 0.5, 0.3333, 0.2308], ["C", 0.6667, 0.6667, 0.2308], ["C", 0.8333, 0.0, 0.2308], ["C", 0.6667, 0.1667, 0.2308], ["C", 0.8333, 0.5, 0.2308], ["C", 0.0, 0.8333, 0.2308], ["C", 0.0, 0.3333, 0.2308], ["H", 0.1667, 0.6667, 0.2539], ["H", 0.3333, 0.0, 0.2539], ["H", 0.1667, 0.1667, 0.2539], ["H", 0.3333, 0.5, 0.2539], ["H", 0.5, 0.8333, 0.2539], ["H", 0.5, 0.3333, 0.2539], ["H", 0.6667, 0.6667, 0.2539], ["H", 0.8333, 0.0, 0.2539], ["H", 0.6667, 0.1667, 0.2539], ["H", 0.8333, 0.5, 0.2539], ["H", 0.0, 0.8333, 0.2539], ["H", 0.0, 0.3333, 0.2539], ["O", 0.1614, 0.3262, 0.629], ["O", 0.5105, 0.4575, 0.6853], ["O", 0.3703, 0.6233, 0.725], ["La", 0.7819, 0.4912, 0.9278], ["La", 0.6436, 0.426, 0.6517], ["La", 0.0558, 0.6706, 0.6609], ["P", 0.9431, 0.6537, 0.791], ["O", 0.0388, 0.8778, 0.6812], ["O", 0.8876, 0.0824, 0.9099], ["O", 0.2918, 0.6488, 0.8969], ["O", 0.8834, 0.527, 0.8121], ["O", 0.1049, 0.4853, 0.682], ["O", 0.4327, 0.9811, 0.9095], ["O", 0.4525, 0.3031, 0.9098], ["O", 0.7667, 0.7813, 0.7181], ["O", 0.7321, 0.4278, 0.8662], ["La", 0.3092, 0.8308, 0.7929], ["La", 0.0387, 0.3052, 0.9246], ["O", 0.8444, 0.1756, 0.9641], ["O", 0.4961, 0.0019, 0.967], ["O", 0.199, 0.1017, 0.9002], ["La", 0.1631, 0.0037, 0.8401], ["O", 0.8406, 0.6667, 0.963], ["La", 0.4564, 0.8553, 0.8666], ["O", 0.6495, 0.5773, 0.8928], ["La", 0.654, 0.5305, 0.7262], ["P", 0.5409, 0.0506, 0.6595], ["O", 0.3155, 0.6565, 0.6286], ["La", 0.8046, 0.8264, 0.6637], ["O", 0.0569, 0.6519, 0.7702], ["La", 0.6119, 0.2506, 0.8216], ["O", 0.4045, 0.043, 0.6736], ["O", 0.5693, 0.4955, 0.8391], ["O", 0.8157, 0.5733, 0.6858], ["La", 0.6971, 0.752, 0.8115], ["O", 0.9062, 0.0642, 0.6953], ["P", 0.4004, 0.5727, 0.7544], ["O", 0.616, 0.8173, 0.8997], ["O", 0.8295, 0.6562, 0.6272], ["La", 0.0184, 0.5766, 0.8602], ["O", 0.0724, 0.4001, 0.8408], ["O", 0.6602, 0.8304, 0.9634], ["La", 0.1634, 0.7016, 0.9297], ["O", 0.9914, 0.9955, 0.6276], ["P", 0.7022, 0.2648, 0.7533], ["La", 0.2977, 0.4442, 0.8342], ["La", 0.0877, 0.5057, 0.7323], ["O", 0.284, 0.5597, 0.776], ["O", 0.5737, 0.9486, 0.677], ["La", 0.6626, 0.0041, 0.9322], ["O", 0.6485, 0.1412, 0.7313], ["O", 0.6417, 0.3099, 0.9633], ["O", 0.5041, 0.0012, 0.6275], ["O", 0.3838, 0.1941, 0.6245], ["La", 0.458, 0.5985, 0.9246], ["O", 0.8164, 0.4075, 0.739], ["O", 0.6661, 0.8212, 0.6268], ["O", 0.3319, 0.6637, 0.9625], ["O", 0.258, 0.9578, 0.7516], ["P", 0.6867, 0.5433, 0.8625], ["O", 0.928, 0.981, 0.8477], ["P", 0.0451, 0.1638, 0.7129], ["O", 0.4976, 0.4992, 0.6261], ["La", 0.8691, 0.8691, 0.8933], ["La", 0.9092, 0.1558, 0.8212], ["O", 0.8127, 0.9635, 0.7872], ["O", 0.1715, 0.8578, 0.6269], ["O", 0.8141, 0.6881, 0.8517], ["O", 0.0273, 0.8037, 0.8058], ["La", 0.3948, 0.9077, 0.7183], ["O", 0.173, 0.2063, 0.8094], ["O", 0.3525, 0.242, 0.8584], ["O", 0.559, 0.6704, 0.7645], ["La", 0.3787, 0.0994, 0.9403], ["La", 0.3353, 0.5101, 0.6629], ["O", 0.1772, 0.3165, 0.9642], ["O", 0.0009, 0.5037, 0.9627], ["O", 0.9572, 0.4517, 0.9056], ["O", 0.271, 0.3688, 0.8922], ["O", 0.6605, 0.0921, 0.8397], ["P", 0.3196, 0.2538, 0.8902], ["O", 0.1825, 0.8788, 0.965], ["O", 0.2323, 0.8059, 0.8449], ["O", 0.575, 0.2901, 0.7633], ["La", 0.2008, 0.0799, 0.6561], ["O", 0.0049, 0.2531, 0.7327], ["O", 0.8182, 0.1415, 0.6237], ["La", 0.0151, 0.8222, 0.7299], ["O", 0.9625, 0.4702, 0.627], ["O", 0.3878, 0.4222, 0.7502], ["La", 0.7211, 0.9506, 0.7438], ["O", 0.7599, 0.228, 0.7809], ["O", 0.3691, 0.076, 0.8085], ["La", 0.2971, 0.1778, 0.7693], ["O", 0.8215, 0.6549, 0.773], ["O", 0.0908, 0.0775, 0.7327], ["O", 0.1541, 0.729, 0.7107], ["O", 0.4703, 0.7058, 0.8298], ["O", 0.1646, 0.2515, 0.6907], ["O", 0.6648, 0.209, 0.6607], ["La", 0.9358, 0.2701, 0.6599], ["O", 0.9886, 0.7247, 0.9017], ["O", 0.4854, 0.8832, 0.761], ["O", 0.506, 0.4948, 0.9638]]}, "definitions": "The barrier for holes is the channel's valence edge less the insulator's, and that for electrons is the insulator's conduction edge less the channel's. By our own rule, the glass's valence edge passes over one filled level for every 20 anions, which in oxides usually puts it 0.2 to 0.7 eV under the highest, and with nitrogen can put it further. Its conduction edge passes over up to as many empty levels that are spread over fewer than ten atoms.", "run_times": ["r²SCAN and HSE06 on the channel's crystal (8 atoms): 8 s on 16 vCPUs (Intel Xeon).", "melt, quench and vibrations of the glass with PET-MAD, 6 runs (97 atoms): 1,382 to 1,600 s each on 4 vCPUs (Intel Xeon).", "r²SCAN relaxation of the glass in the DFT code, 6 runs (97 atoms): 330 to 1,304 s each on 16 vCPUs (Intel Xeon).", "levels of the glass in the DFT code, once with HSE06 and twice with dielectric-dependent PBE0, 6 runs (97 atoms): 269 to 542 s each on 16 vCPUs (AMD EPYC, Intel Xeon).", "melt and quench of the insulator on the channel with PET-MAD, 10 runs (272 atoms): 745 to 1,387 s each on 16 vCPUs (AMD EPYC, Intel Xeon).", "r²SCAN relaxation of the stack in the DFT code, 10 runs (368 atoms): 270 to 1,021 s each on 16 vCPUs (AMD EPYC, Intel Xeon)."]}